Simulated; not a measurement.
{"formula": "Sc4Ni2ZnGa", "space_group": "R-3m", "property": "Bader charges", "method": {"name": "r²SCAN, with Bader's analysis of the density", "program": "our DFT code", "known_error": "In our tests on over 100 crystals, our DFT code's and VASP's mean charges of an element differed by 0.01 e in the median, and by about 0.3 e at most, in perchlorates, where our DFT code's match a calculation with all the electrons."}, "notes": ["A Bader charge is not an oxidation state: in a salt it's usually smaller, and in an alloy it also counts how the atoms share the space.", "Our own script averages the atoms' charges, and gives any maximum of the density on a bond between two like atoms of a non-metal or metalloid to those atoms.", "Electrons between the atoms, as in an electride, count as an atom's unless the density has a maximum there."], "values": {"mean_charges_e": {"Sc": 1.48, "Ni": -1.59, "Zn": -1.28, "Ga": -1.46}, "mean_basin_volumes_Å3": {"Sc": 11.4, "Ni": 22.5, "Zn": 21.9, "Ga": 23.9}}, "structure": {"cell": {"a": 4.588, "c": 22.493}, "sites": [["Sc", "6c", 0, 0, 0.1243], ["Sc", "6c", 0, 0, 0.3743], ["Ni", "6c", 0, 0, 0.2495], ["Zn", "3a", 0, 0, 0], ["Ga", "3b", 0, 0, 0.5]], "relaxed_in": "r²SCAN", "starting_structure": "a calculated one from the Alexandria database"}, "ground_state": {"method": "r²SCAN", "program": "our DFT code", "energy_above_hull_meV_per_atom": 44, "magnetic_order": "none"}, "run_times": {"this_property": ["Our DFT code, r²SCAN single point with Bader charges (8 atoms, 864 k-points): 29 s on 4 vCPUs (AMD EPYC)."]}}